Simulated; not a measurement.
{"formula": "C2H5Cl3O", "space_group": "Pca2_1", "property": "relaxed structure and formation energy", "method": {"name": "r²SCAN+rVV10", "program": "dft", "known_error": "On molecular and organic crystals with hydrogen in our tests, none with a Hubbard U, it put 14 formation energies 0.1 eV per atom below their measured enthalpies, and made volumes 5% too small, on average. Its competing phases and elements may have used any of our builds. Put on one zero, their energies agreed within 0.13 meV per atom in nine of ten, but about one magnetic run in fifty ended in another state."}, "notes": ["The hull is built from a list of measured and predicted phases of these elements, in the same method. Most of those were relaxed by a learned potential and then loosely by DFT, which in a few left the potential's cell as it was.", "The formation energy leaves out zero-point energy, which matters with so much hydrogen.", "The cohesive energy is relative to free atoms, and not to free molecules.", "An organic compound can lie far above the hull and still keep, since its bonds change only over high barriers.", "The groups are judged by their atoms' distances, and leave out bonds to metals.", "A label such as C1 counts that element's sites, in the structure's order.", "The formation energy is relative to graphite, H₂ molecules, O₂ molecules and Cl₂ molecules.", "In a crystal of molecules, the gap in r²SCAN+rVV10 was typically 35 to 45% narrower than by G₀W₀ in our tests."], "values": {"formation_energy_eV_per_atom": -0.431, "energy_above_hull_meV_per_atom": 239, "cohesive_energy_eV_per_atom": 3.51, "band_gap_eV": 4.78, "gap_is_direct": false, "least_direct_gap_eV": 4.84, "density_g_per_cm3": 1.68, "volume_Å3_per_atom": 13.61, "magnetic_order": "none", "covalent_groups_of_non_metals_per_formula_unit": {"CHCl3": 1, "CH4O": 1}, "dimensions_of_bonding": 0, "is_polar": true, "nearest_neighbours_Å": {"H–O": 0.99, "C–H": 1.09, "C–Cl": 1.77}, "neighbours": {"C1": "1 H at 1.09 Å and 3 Cl (2 at 1.77 and 1 at 1.78 Å)", "C2": "3 H at 1.09 Å and 1 O at 1.43 Å", "H1, H2, H3 and H4": "1 C at 1.09 Å", "H5": "1 O at 0.99 Å, facing 1 O at 1.66 Å (O–H···O 171°)", "O": "1 H at 0.99 Å and 1 C at 1.43 Å", "Cl1, Cl2 and Cl3": "1 C at 1.77 to 1.78 Å"}, "lowest_mixture_of_other_formulas": [{"formula": "(H3O)Cl", "space_group": "R3m", "share_of_atoms": 0.455, "formation_energy_eV_per_atom": -0.969, "structure_is_from": "the Materials Project"}, {"formula": "HCl", "space_group": "Cmc2_1", "share_of_atoms": 0.364, "formation_energy_eV_per_atom": -0.632, "structure_is_from": "the Materials Project"}, {"formula": "C", "share_of_atoms": 0.182}], "energy_above_that_mixture_meV_per_atom": 239}, "measured": ["The calculation began from the structure of COD 7211797 (Yufit and Howard, CrystEngComm, 2009, doi:10.1039/b914851e).", "Measured: volume 14.84 Å³/atom (185 K, diffraction)."], "structure": {"cell": {"a": 19.078, "b": 7.241, "c": 4.337}, "sites": [["C", "4a", 0.1129, 0.1993, 0], ["C", "4a", 0.1755, 0.7265, 0.2726], ["H", "4a", 0.155, 0.7002, 0.0423], ["H", "4a", 0.1372, 0.1371, 0.2012], ["H", "4a", 0.1316, 0.7273, 0.4348], ["H", "4a", 0.2113, 0.6145, 0.335], ["H", "4a", 0.2378, 0.9124, 0.4614], ["O", "4a", 0.2105, 0.9005, 0.2675], ["Cl", "4a", 0.0508, 0.366, 0.1204], ["Cl", "4a", 0.0721, 0.0213, 0.7867], ["Cl", "4a", 0.1807, 0.3022, 0.7779]], "relaxed_in": "r²SCAN+rVV10", "before_relaxation": {"source": "a measured one from the Crystallography Open Database", "space_group": "Pca2_1", "cell": {"a": 18.21, "b": 7.692, "c": 4.661}, "sites": [["C", "4a", 0.1114, 0.2277, 0], ["C", "4a", 0.1669, 0.7667, 0.2869], ["H", "4a", 0.1278, 0.7712, 0.1425], ["H", "4a", 0.134, 0.168, 0.1326], ["H", "4a", 0.145, 0.7587, 0.4786], ["H", "4a", 0.1979, 0.6647, 0.2524], ["H", "4a", 0.225, 0.935, 0.4156], ["O", "4a", 0.2103, 0.9197, 0.2686], ["Cl", "4a", 0.0489, 0.3764, 0.1453], ["Cl", "4a", 0.0656, 0.0725, 0.7907], ["Cl", "4a", 0.1788, 0.3326, 0.7904]]}}, "notes_on_the_results": {"notes": ["DFT reaches this structure both by itself and after a learned potential has taken the relaxation's first steps. No distortion of lower symmetry was looked for, except any that an order of spins or orbitals brings, so the crystal may be unstable against one.", "Its volume ends 8% smaller and its cell's c ends 7% shorter than in the measured structure from which it began. The calculation leaves out thermal and zero-point expansion.", "The strongest bonds, judged by their lengths, form separate CH₄O and CHCl₃ groups, and the shortest contact between those is H–O at 1.66 Å. That joins two of one kind of part, and not parts of different kinds. Between atoms other than H it is O–O at 2.64 Å.", "No moments survive from a start with parallel spins.", "The band gap is indirect, from a point near k = (0.5, 0.2, 0.39) to Γ. The least direct gap lies at a point near k = (0, 0.18, 0.15). Here k is in the reciprocal axes of the conventional cell."]}, "run_times": {"relaxation_and_ground_state": ["The learned potential PET-MAD, first guess at the structure, which DFT may not use (44 atoms): 25 s on 4 vCPUs (AMD EPYC).", "r²SCAN+rVV10 single point, 2 runs (44 atoms, 18 k-points, spin-polarised): 13 to 15 s each on 16 vCPUs (AMD EPYC).", "r²SCAN+rVV10 relaxation, 4 runs (44 atoms): from 9 s (15 k-points, 2 steps) to 40 s (18 k-points, 12 steps) on 16 vCPUs (AMD EPYC), summing to 1.7 min.", "r²SCAN+rVV10 single point with band energies, 2 runs (44 atoms, 16 k-points): 17 s (bands at 25 k-points) and 20 s (bands at 43 k-points) on 16 vCPUs (AMD EPYC).", "Together these used 46 vCPU-minutes."]}}